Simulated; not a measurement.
{"formula": "Ra2As6O11", "space_group": "P1", "property": "electric field gradients and quadrupole couplings", "method": {"name": "r²SCAN", "program": "dft", "known_error": "In our tests on 74 crystals, 83 quadrupole couplings of various elements lay typically 10% from the measured ones, and within 25% four times in five, though small ones can be far off."}, "notes": ["The gradients are for atoms at rest. Vzz is the tensor's principal value of largest size. A coupling is the size of eQVzz/h, for the isotope's tabulated quadrupole moment Q (Stone, IAEA, INDC(NDS)-0833, 2021). A site's number counts its element's sites in the structure's order.", "We haven't compared a gradient at Ra1 and Ra2 with measurement, so the known error doesn't cover it.", "The values leave out spin–orbit coupling.", "The remaining notes are on the crystal's structure and ground state.", "Nearly all the compounds of Ra from which the hull is built are copies of like elements' compounds, so a missing competing phase is likelier than usual.", "The gap in r²SCAN is typically 20 to 30% too narrow, by our tests."], "caution": "Some of these results are doubtful; see the notes after them.", "values": {"sites": {"Ra1": {"Vzz_1e21_V_per_m2": 8.39, "asymmetry": 0.39}, "Ra2": {"Vzz_1e21_V_per_m2": 15.5, "asymmetry": 0.25}, "As1": {"Vzz_1e21_V_per_m2": -32.1, "asymmetry": 0.41, "Vzz_axis": "at 35° to its shortest bond (to O)", "isotope": "75As", "quadrupole_coupling_size_MHz": 241, "highest_NQR_line_MHz": 124}, "As2": {"Vzz_1e21_V_per_m2": -33.0, "asymmetry": 0.41, "Vzz_axis": "at 35° to its shortest bond (to O)", "isotope": "75As", "quadrupole_coupling_size_MHz": 248, "highest_NQR_line_MHz": 128}, "As3": {"Vzz_1e21_V_per_m2": -26.8, "asymmetry": 0.03, "Vzz_axis": "at 56° to its shortest bond (to O)", "isotope": "75As", "quadrupole_coupling_size_MHz": 201, "highest_NQR_line_MHz": 101}, "As4": {"Vzz_1e21_V_per_m2": -35.3, "asymmetry": 0.33, "Vzz_axis": "at 30° to its shortest bond (to O)", "isotope": "75As", "quadrupole_coupling_size_MHz": 265, "highest_NQR_line_MHz": 135}, "As5": {"Vzz_1e21_V_per_m2": -36.1, "asymmetry": 0.27, "Vzz_axis": "at 28° to its shortest bond (to O)", "isotope": "75As", "quadrupole_coupling_size_MHz": 272, "highest_NQR_line_MHz": 137}, "As6": {"Vzz_1e21_V_per_m2": -26.5, "asymmetry": 0.03, "Vzz_axis": "at 55° to its shortest bond (to O)", "isotope": "75As", "quadrupole_coupling_size_MHz": 199, "highest_NQR_line_MHz": 99.7}, "O1": {"Vzz_1e21_V_per_m2": 9.37, "asymmetry": 0.28, "isotope": "17O", "quadrupole_coupling_size_MHz": 5.8, "highest_NQR_line_MHz": 1.71}, "O2": {"Vzz_1e21_V_per_m2": 9.46, "asymmetry": 0.75, "isotope": "17O", "quadrupole_coupling_size_MHz": 5.86, "highest_NQR_line_MHz": 1.61}, "O3": {"Vzz_1e21_V_per_m2": 9.74, "asymmetry": 0.82, "isotope": "17O", "quadrupole_coupling_size_MHz": 6.03, "highest_NQR_line_MHz": 1.64}, "O4": {"Vzz_1e21_V_per_m2": 8.93, "asymmetry": 0.17, "isotope": "17O", "quadrupole_coupling_size_MHz": 5.53, "highest_NQR_line_MHz": 1.65}, "O5": {"Vzz_1e21_V_per_m2": 11.1, "asymmetry": 0.49, "isotope": "17O", "quadrupole_coupling_size_MHz": 6.85, "highest_NQR_line_MHz": 1.97}, "O6": {"Vzz_1e21_V_per_m2": 9.92, "asymmetry": 0.12, "isotope": "17O", "quadrupole_coupling_size_MHz": 6.14, "highest_NQR_line_MHz": 1.84}, "O7": {"Vzz_1e21_V_per_m2": 11.7, "asymmetry": 0.55, "isotope": "17O", "quadrupole_coupling_size_MHz": 7.26, "highest_NQR_line_MHz": 2.07}, "O8": {"Vzz_1e21_V_per_m2": 9.46, "asymmetry": 0.72, "isotope": "17O", "quadrupole_coupling_size_MHz": 5.86, "highest_NQR_line_MHz": 1.62}, "O9": {"Vzz_1e21_V_per_m2": 10.1, "asymmetry": 0.72, "isotope": "17O", "quadrupole_coupling_size_MHz": 6.25, "highest_NQR_line_MHz": 1.73}, "O10": {"Vzz_1e21_V_per_m2": 11.4, "asymmetry": 0.67, "isotope": "17O", "quadrupole_coupling_size_MHz": 7.07, "highest_NQR_line_MHz": 1.98}, "O11": {"Vzz_1e21_V_per_m2": 9.52, "asymmetry": 0.31, "isotope": "17O", "quadrupole_coupling_size_MHz": 5.89, "highest_NQR_line_MHz": 1.74}}}, "structure": {"cell": {"a": 5.29, "b": 7.305, "c": 9.191, "alpha": 71.17, "beta": 87.13, "gamma": 83.71}, "sites": [["Ra", "1a", 0, 0, 0], ["Ra", "1a", 0.4625, 0.6145, 0.8572], ["As", "1a", 0.0327, 0.8855, 0.538], ["As", "1a", 0.4869, 0.7135, 0.3434], ["As", "1a", 0.4891, 0.1847, 0.2619], ["As", "1a", 0.505, 0.1652, 0.6968], ["As", "1a", 0.9591, 0.4397, 0.181], ["As", "1a", 0.9798, 0.4239, 0.6089], ["O", "1a", 0.0953, 0.9556, 0.6894], ["O", "1a", 0.2299, 0.282, 0.1297], ["O", "1a", 0.2359, 0.3262, 0.7438], ["O", "1a", 0.2341, 0.6963, 0.2459], ["O", "1a", 0.3541, 0.7749, 0.5113], ["O", "1a", 0.5201, 0.99, 0.8702], ["O", "1a", 0.5575, 0.9622, 0.2222], ["O", "1a", 0.7195, 0.3012, 0.1235], ["O", "1a", 0.7362, 0.3179, 0.7433], ["O", "1a", 0.9189, 0.6472, 0.6521], ["O", "1a", 0.9453, 0.6194, 0.0101]], "relaxed_in": "r²SCAN", "starting_structure": "a guess, made by putting other elements into another crystal's structure, with its cell estimated from like compounds, by learned potentials and a fit to DFT's volumes"}, "ground_state": {"method": "r²SCAN", "program": "dft", "energy_above_hull_meV_per_atom": 0, "magnetic_order": "none"}, "notes_on_the_results": {"notes": ["By Löwdin's projections, As2's p orbital along the axis of Vzz holds 0.98 electrons, and the two across it 0.62 each on average; As4's p orbital along the axis of Vzz holds 0.97 electrons, and the two across it 0.60 each on average; As5's p orbital along the axis of Vzz holds 0.95 electrons, and the two across it 0.61 each on average. These counts move charge from anions to cations, so they compare only between sites with like neighbours, and to about 0.03 electron. In our tests such counts followed large changes of a gradient, but not always those of about 10%.", "Where the asymmetry is near 1, Vzz's sign and axis say little."]}, "run_times": {"this_property": ["r²SCAN single point with electric field gradients (19 atoms, 120 k-points): 49 s on 16 vCPUs (Intel Xeon).", "r²SCAN single point (19 atoms, 120 k-points): 53 s on 16 vCPUs (Intel Xeon).", "Together these used 27 vCPU-minutes."]}}